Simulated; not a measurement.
{"formula": "Li2CaHfSe4", "space_group": "P2/m", "property": "effective masses", "method": {"name": "r²SCAN without spin–orbit coupling or phonons, as the bare bands' conductivity masses, averaged over each edge's carriers at 300 K", "program": "The DFT code and BoltzTraP2 26.3.1", "known_error": "In our tests against HSE06 with spin–orbit coupling, r²SCAN's mean masses were 8% off for the electrons of 12 semiconductors and 13% off for the holes of nine, which were mostly too light."}, "notes": ["A carrier's mass is the harmonic mean over directions.", "The distance to the next band is the least at one k-point, among the states within 0.1 eV of the edge.", "The remaining notes are on the crystal's structure and ground state.", "The gap in r²SCAN is typically 20 to 30% too narrow, by our tests.", "With spin–orbit coupling a gap in r²SCAN is usually too narrow, so it needn't be nearer the real one than the gap without."], "values": {"electron_mass_mₑ": 0.52, "electron_masses_by_direction_mₑ": {"along b": 0.23, "along [101]": 0.8, "at 3° from [10−1]": 7.1}, "electron_density_of_states_mass_mₑ": 0.95, "effective_density_of_conduction_states_at_300_K_per_cm3": 2.3e+19, "conduction_bottom_at": "Γ", "distance_to_the_next_conduction_band_eV": 1.49, "hole_mass_mₑ": 0.67, "hole_masses_by_direction_mₑ": {"along b": 0.33, "at 12° from c": 1.0, "at 12° from the normal to the bc plane": 2.1}, "hole_density_of_states_mass_mₑ": 1.5, "effective_density_of_valence_states_at_300_K_per_cm3": 4.8e+19, "valence_top_at": "Γ", "distance_to_the_next_valence_band_eV": 0.0}, "structure": {"cell": {"a": 6.796, "b": 3.943, "c": 6.952, "beta": 109.02}, "sites": [["Li", "1a", 0, 0, 0], ["Li", "1f", 0, 0.5, 0.5], ["Ca", "1e", 0.5, 0.5, 0], ["Hf", "1g", 0.5, 0, 0.5], ["Se", "2m", 0.2517, 0, 0.7267], ["Se", "2n", 0.257, 0.5, 0.2712]], "relaxed_in": "r²SCAN", "starting_structure": "a calculated one from the Alexandria database"}, "ground_state": {"method": "r²SCAN", "program": "dft", "energy_above_hull_meV_per_atom": 49, "magnetic_order": "none"}, "run_times": {"this_property": ["r²SCAN single point with band energies, 2 runs (8 atoms, 54 k-points): 8 s (bands at 1 k-point) and 25 s (bands at 91 k-points) on 4 vCPUs (Intel Xeon).", "r²SCAN single point with band energies, 4 runs (8 atoms, 54 k-points): from 7 s (bands at 247 k-points) to 16 s (bands at 320 k-points) on 16 vCPUs (Intel Xeon), summing to 46 s.", "BoltzTraP2, band interpolation and Boltzmann transport (8 atoms, 4 bands, 565 irreducible k-points): 6 s on 4 vCPUs (Intel Xeon).", "Together these used 15 vCPU-minutes."]}}